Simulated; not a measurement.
{"formula": "Ag2ZnSnTe3S", "space_group": "Cm", "property": "optical response and colour of a metal", "method": {"name": "r²SCAN+rVV10", "program": "dft", "known_error": "In our tests on 21 metals, its reflectance near 633 nm missed the measured one by 4 percentage points in the median, but by 19 to 28 in copper, TiN and AuAl₂, and in an earlier test by 38 in VN."}, "notes": ["The spectrum is that of independent particles, without local fields or spin–orbit coupling. The free electrons' damping isn't calculated, but taken as 0.1 eV. The transitions between bands are smeared by 0.1 eV, and their lifetimes, which would smooth peaks and dips, are left out.", "A reflectance is a flat surface's at normal incidence, and the colour is that of its mirror reflection in daylight. They and ε are means over polarisations. The film is free-standing and has that mean ε, and the sunlight is AM1.5G. The sphere is far smaller than the wavelength, and a value for a range is a mean over photon energy.", "r²SCAN+rVV10 puts the filled d bands of Ag too high, so any transitions from them begin too low, in a true metal by some tenths of an eV.", "The remaining notes are on the crystal's structure and ground state.", "r²SCAN+rVV10 puts Cu's and Ag's filled d levels too high, so such a compound's gap is typically 0.6 to 1.1 eV too narrow, and can close."], "caution": "Some of these results are doubtful; see the notes after them.", "structure": {"cell": {"a": 8.418, "b": 8.656, "c": 7.628, "beta": 123.26}, "sites": [["Ag", "4b", 0, 0.2216, 0], ["Zn", "2a", 0.4659, 0, 0.4602], ["Sn", "2a", 0.9992, 0, 0.4731], ["Te", "2a", 0.6027, 0, 0.2151], ["Te", "4b", 0.1098, 0.262, 0.721], ["S", "2a", 0.1317, 0, 0.2521]], "relaxed_in": "r²SCAN+rVV10", "starting_structure": "a calculated one from the Open Quantum Materials Database"}, "values": {"unscreened_plasma_energy_of_free_electrons_eV": null, "polarisation_of_plasmon_and_onset": "none, as they are those of the mean ε", "lowest_plasmon_eV": null, "interband_onset_eV": null, "reflectance_percent": {"450 nm": 30, "550 nm": 28, "633 nm": 28, "650 nm": 28}, "permittivity_at_633_nm": {"ε1": 8.6, "ε2": 3.9}, "interband_ε2": {"0.5 eV": 2.1, "0.75 eV": 3.0, "1 eV": 3.9, "1.25 eV": 3.9, "1.5 eV": 3.7, "2 eV": 3.9, "3 eV": 6.1, "5 eV": 10}, "colour_CIELAB": {"L*": 60, "a*": 2, "b*": -3, "C*": 3}, "sunlight_absorbed_by_an_opaque_piece_percent": 71, "daylight_through_a_10_nm_film_percent": 60, "width_of_hyperbolic_range_eV": 0.0, "absorption_of_a_small_sphere_in_water_um2_per_um3": {"400 to 700 nm": 6.4, "700 to 1350 nm": 2.9}, "mean_interband_ε2_from_800_to_2500_nm": 3.4}, "ground_state": {"method": "r²SCAN+rVV10", "program": "dft", "energy_above_hull_meV_per_atom": 100, "magnetic_order": "none"}, "notes_on_the_results": {"notes": ["In this method it is a semimetal, whose few free carriers depend on how the Fermi level is smeared. Their plasma energy comes out under 0.1 eV, which is too rough to count as a value, and the plasmon gets none either.", "Up to 8 eV, the mean ε₂ of the transitions between bands has a local peak of 11 at 4.3 eV. It is already over 1 at 0.3 eV, the lowest energy that is looked at, so no onset is given.", "At 633 nm, depending on the polarisation, the reflectance runs from 24 to 31%, a contrast of 7 points.", "The absorption of a small sphere of it in water has no strong, clear peak between 0.5 and 5 eV, but rises to 37 μm² per μm³ by 5 eV. The sphere's plasmon needs ε₁ near −3.5 and a small ε₂.", "From 5.57 eV to 5.86 eV, ε₁ is negative for one polarisation and positive for another. But to count as hyperbolic it has to be larger in size than ε₂ in both, and no such range is 0.05 eV wide. Within that stretch it comes nearest at 5.80 eV, where ε is −0.85 + 8.3i nearly perpendicular to the ab plane and 1.1 + 11i at 4° from a."]}, "run_times": {"this_property": ["r²SCAN+rVV10 single point with independent-particle optics (8 atoms, 245 k-points, 64 empty bands): 6.0 min on 16 vCPUs (AMD EPYC)."]}}